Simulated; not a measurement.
{"material": "amorphous Y₀.₇P₀.₃O₁.₁N₀.₄₇ on Si", "family": "amorphous insulators on silicon, germanium and other cubic channels", "design": {"channel": "Si", "host": "Y", "guest": "P", "share": 0.3, "nitrogen": 0.3}, "what": "one cell of amorphous Y₀.₇P₀.₃O₁.₁N₀.₄₇", "formula": "Y28N18O45P12", "method": "Quenched from the melt with the learned potential PET-MAD, which also gave the vibrations, and relaxed with its cell in r²SCAN (our DFT code). The gap with vibrations is from one snapshot, so its difference from the gap at rest is noisy. A gap is at Γ. It passes over one filled level for every 20 anions, and up to as many empty ones that are spread over fewer than ten atoms. The optical permittivity is from r²SCAN in VASP.", "check_against_measurements": {"summary": "This method failed its check, against internal photoemission from one group on 12 channels and photoemission from seven groups on silicon. Between channels, a change in the insulator's conduction edge over the channel's valence edge was 0.68 eV off (root mean square), where 0.5 was allowed and predicting no change gives 0.70. A change of insulator was 0.69 eV off for electrons, against 0.64, and 0.87 for holes, against 0.92. Without silica, both were about twice as far off as predicting no change. Against internal photoemission, the conduction edges of insulators other than silica lay 0.5 eV too low on silicon, on average, and 0.5 eV too high on germanium. Barriers for holes were 0.7 eV too high on average, and Al₂O₃'s and HfO₂'s on silicon 0.9 to 2.3 eV too high. Nine of the alloy channels weren't compared, SiGe among them. The channel's gap, which the barrier for electrons subtracts, is unchecked, as are the density, the permittivity and the bonds.", "properties": {}}, "caveats": ["By our own rule, a cell is partly crystallised if its cations' strongest Bragg peak is over half a perfect crystal's. Glassy ones have 0.15 to 0.4 of it, and some lie between.", "The hybrid's gaps of these glasses can miss those of real films by about 2 eV either way. Silica's is 9.9 eV against a measured 8.9 (Afanas'ev and Stesmans, 2000)."], "quench_ps": 13.8, "partly_crystallised": false, "density_g_cm3": 4.458, "optical_permittivity_zz": 3.828, "gap_ev": {"r2scan": 3.626, "hse06": 4.504, "dielectric_dependent_pbe0": 5.335, "dielectric_dependent_pbe0_with_vibrations": 5.131}, "cations": {"P": {"anions_around": 4.0, "median_bond_angstrom": 1.574}, "Y": {"anions_around": 6.893, "median_bond_angstrom": 2.369}}, "largest_force_left_ev_angstrom": 0.052, "structure_from_learned_potential": {"lattice_angstrom": [[11.331, 0.0, 0.0], [0.0, 11.331, 0.0], [0.0, 0.0, 11.331]], "sites_fractional": [["O", 0.7349, 0.3438, 0.4507], ["P", 0.6114, 0.5296, 0.3054], ["Y", 0.4105, 0.5894, 0.4499], ["P", 0.4423, 0.3154, 0.8635], ["O", 0.8163, 0.624, 0.9077], ["O", 0.937, 0.205, 0.7391], ["O", 0.3838, 0.0154, 0.4739], ["P", 0.7395, 0.9365, 0.0581], ["P", 0.1766, 0.0936, 0.0318], ["Y", 0.7664, 0.658, 0.5004], ["O", 0.3046, 0.6477, 0.0801], ["N", 0.5223, 0.6365, 0.2736], ["Y", 0.1744, 0.2744, 0.4669], ["Y", 0.344, 0.2461, 0.1531], ["O", 0.2889, 0.2031, 0.3273], ["O", 0.6079, 0.525, 0.4493], ["O", 0.5536, 0.6119, 0.6902], ["O", 0.4777, 0.1835, 0.8731], ["Y", 0.9932, 0.2082, 0.1712], ["O", 0.2569, 0.6682, 0.5458], ["Y", 0.4549, 0.5368, 0.1039], ["P", 0.5618, 0.7456, 0.6522], ["O", 0.13, 0.4082, 0.6704], ["O", 0.6496, 0.8548, 0.133], ["N", 0.1065, 0.7729, 0.9804], ["Y", 0.9432, 0.4412, 0.681], ["O", 0.5891, 0.0302, 0.3851], ["Y", 0.6529, 0.2215, 0.9943], ["O", 0.3501, 0.0127, 0.7377], ["Y", 0.9801, 0.8542, 0.1215], ["N", 0.8318, 0.1587, 0.5439], ["O", 0.264, 0.4523, 0.3904], ["Y", 0.572, 0.8297, 0.336], ["N", 0.6943, 0.792, 0.6681], ["O", 0.9748, 0.3929, 0.8804], ["N", 0.1589, 0.2333, 0.0353], ["N", 0.5374, 0.1733, 0.1454], ["Y", 0.2728, 0.8256, 0.1141], ["O", 0.4477, 0.3628, 0.9912], ["O", 0.932, 0.6654, 0.1472], ["N", 0.5038, 0.7601, 0.5204], ["Y", 0.7521, 0.956, 0.5678], ["Y", 0.1134, 0.7277, 0.4145], ["O", 0.8223, 0.582, 0.6709], ["Y", 0.273, 0.5239, 0.6936], ["O", 0.7598, 0.3958, 0.9554], ["P", 0.5057, 0.0781, 0.4871], ["O", 0.2197, 0.6185, 0.8605], ["O", 0.7432, 0.5743, 0.2842], ["P", 0.1467, 0.7382, 0.8483], ["O", 0.2706, 0.4332, 0.1678], ["N", 0.8718, 0.2127, 0.0038], ["Y", 0.8644, 0.7589, 0.7808], ["N", 0.8262, 0.8572, 0.9766], ["O", 0.4037, 0.4523, 0.58], ["N", 0.7224, 0.1213, 0.7566], ["O", 0.7683, 0.3357, 0.6843], ["N", 0.5135, 0.2157, 0.485], ["N", 0.2808, 0.0489, 0.117], ["Y", 0.3306, 0.8581, 0.5981], ["N", 0.9094, 0.9415, 0.6957], ["N", 0.1308, 0.5867, 0.259], ["O", 0.9485, 0.6323, 0.4386], ["O", 0.0494, 0.698, 0.7608], ["O", 0.4805, 0.8178, 0.7377], ["Y", 0.4853, 0.9975, 0.0992], ["Y", 0.2362, 0.0166, 0.3321], ["Y", 0.9368, 0.5233, 0.2779], ["Y", 0.043, 0.0342, 0.5755], ["N", 0.188, 0.0538, 0.8916], ["O", 0.5907, 0.5966, 0.9889], ["P", 0.8879, 0.3507, 0.9803], ["Y", 0.6744, 0.5325, 0.8296], ["O", 0.1606, 0.168, 0.6316], ["P", 0.8483, 0.2686, 0.4511], ["O", 0.3211, 0.3406, 0.8091], ["P", 0.808, 0.2027, 0.6839], ["O", 0.5597, 0.0195, 0.6003], ["O", 0.9396, 0.4072, 0.0977], ["P", 0.2817, 0.9576, 0.8419], ["Y", 0.5472, 0.005, 0.7933], ["O", 0.0905, 0.3664, 0.2862], ["Y", 0.1259, 0.5813, 0.0487], ["N", 0.5748, 0.4121, 0.2405], ["O", 0.5409, 0.3751, 0.7905], ["O", 0.8209, 0.9955, 0.1517], ["O", 0.4088, 0.8865, 0.2411], ["O", 0.1344, 0.8486, 0.2506], ["O", 0.0775, 0.117, 0.3952], ["Y", 0.6236, 0.2285, 0.3107], ["O", 0.1645, 0.8999, 0.4967], ["O", 0.0549, 0.0367, 0.0787], ["O", 0.9536, 0.3473, 0.4895], ["Y", 0.8738, 0.0425, 0.866], ["Y", 0.1409, 0.2493, 0.8042], ["P", 0.1915, 0.4631, 0.2764], ["N", 0.2238, 0.8407, 0.7838], ["N", 0.6598, 0.0197, 0.9746], ["O", 0.7502, 0.8295, 0.4209], ["Y", 0.7483, 0.6738, 0.0708], ["O", 0.3791, 0.9257, 0.9367], ["O", 0.8534, 0.227, 0.3207], ["Y", 0.5734, 0.3701, 0.5829]]}, "structure_after_r2scan": {"lattice_angstrom": [[11.163, -0.416, -0.089], [-0.416, 11.67, 0.025], [-0.089, 0.025, 10.974]], "sites_fractional": [["O", 0.7533, 0.3606, 0.4361], ["P", 0.6042, 0.5234, 0.3015], ["Y", 0.4087, 0.5757, 0.4386], ["P", 0.4447, 0.3164, 0.8603], ["O", 0.8227, 0.6305, 0.9329], ["O", 0.9392, 0.2146, 0.7518], ["O", 0.3941, 0.0018, 0.4659], ["P", 0.7388, 0.9423, 0.0608], ["P", 0.1808, 0.0903, 0.0221], ["Y", 0.7577, 0.6705, 0.5118], ["O", 0.279, 0.6412, 0.0871], ["N", 0.5368, 0.6374, 0.2639], ["Y", 0.1711, 0.2562, 0.4658], ["Y", 0.3495, 0.2503, 0.1561], ["O", 0.2885, 0.1905, 0.3296], ["O", 0.6184, 0.5305, 0.4492], ["O", 0.5426, 0.6251, 0.7161], ["O", 0.4661, 0.1873, 0.8666], ["Y", 0.9862, 0.1864, 0.1666], ["O", 0.2601, 0.6558, 0.5338], ["Y", 0.433, 0.5406, 0.0993], ["P", 0.5642, 0.7492, 0.6623], ["O", 0.1311, 0.4265, 0.6856], ["O", 0.6503, 0.8634, 0.1431], ["N", 0.0897, 0.7693, 0.9638], ["Y", 0.9561, 0.4921, 0.6558], ["O", 0.5941, 0.0351, 0.3656], ["Y", 0.6585, 0.2232, 0.9742], ["O", 0.3476, 0.0098, 0.7181], ["Y", 0.9809, 0.8531, 0.1167], ["N", 0.819, 0.175, 0.5505], ["O", 0.2534, 0.4354, 0.3937], ["Y", 0.5708, 0.8301, 0.3357], ["N", 0.7012, 0.8001, 0.6725], ["O", 0.983, 0.4193, 0.8949], ["N", 0.1653, 0.2249, 0.0273], ["N", 0.5418, 0.1818, 0.1356], ["Y", 0.2727, 0.8175, 0.0976], ["O", 0.4533, 0.366, 0.9898], ["O", 0.9319, 0.674, 0.1715], ["N", 0.5108, 0.7484, 0.5217], ["Y", 0.7732, 0.9631, 0.5633], ["Y", 0.109, 0.7113, 0.405], ["O", 0.8031, 0.5921, 0.6864], ["Y", 0.295, 0.5247, 0.7001], ["O", 0.7595, 0.3985, 0.9572], ["P", 0.5184, 0.0716, 0.4781], ["O", 0.226, 0.6398, 0.8417], ["O", 0.7379, 0.5442, 0.2579], ["P", 0.1388, 0.737, 0.8312], ["O", 0.2637, 0.4246, 0.1661], ["N", 0.8748, 0.2295, 0.0064], ["Y", 0.865, 0.7687, 0.7987], ["N", 0.8181, 0.8619, 0.9812], ["O", 0.4171, 0.4504, 0.5763], ["N", 0.7199, 0.1423, 0.7706], ["O", 0.7864, 0.352, 0.6856], ["N", 0.5249, 0.2056, 0.4853], ["N", 0.2815, 0.0464, 0.1136], ["Y", 0.3392, 0.8413, 0.588], ["N", 0.9188, 0.9519, 0.7059], ["N", 0.1124, 0.5565, 0.2668], ["O", 0.9426, 0.6053, 0.4705], ["O", 0.0367, 0.6869, 0.7424], ["O", 0.4843, 0.8264, 0.7388], ["Y", 0.4859, 0.0061, 0.104], ["Y", 0.235, 0.0054, 0.3304], ["Y", 0.9194, 0.4889, 0.3049], ["Y", 0.0922, 0.0067, 0.6137], ["N", 0.1869, 0.0484, 0.8792], ["O", 0.5828, 0.5999, 0.9924], ["P", 0.8898, 0.3659, 0.9872], ["Y", 0.6778, 0.5355, 0.8391], ["O", 0.1653, 0.1799, 0.644], ["P", 0.8522, 0.2728, 0.4524], ["O", 0.3265, 0.3487, 0.8028], ["P", 0.8114, 0.2217, 0.6928], ["O", 0.5785, 0.0111, 0.5888], ["O", 0.9321, 0.4256, 0.1098], ["P", 0.2769, 0.9597, 0.829], ["Y", 0.5452, 0.0137, 0.787], ["O", 0.0847, 0.336, 0.2782], ["Y", 0.0726, 0.5854, 0.0567], ["N", 0.5303, 0.409, 0.2633], ["O", 0.5519, 0.3711, 0.7863], ["O", 0.8301, 0.01, 0.1488], ["O", 0.4068, 0.8767, 0.2365], ["O", 0.1387, 0.8358, 0.2409], ["O", 0.0818, 0.0847, 0.4208], ["Y", 0.6265, 0.2362, 0.3036], ["O", 0.1733, 0.877, 0.4902], ["O", 0.0518, 0.0326, 0.0654], ["O", 0.9669, 0.3506, 0.4843], ["Y", 0.8767, 0.0546, 0.8729], ["Y", 0.132, 0.2702, 0.8084], ["P", 0.18, 0.4421, 0.2741], ["N", 0.2066, 0.8487, 0.7628], ["N", 0.6589, 0.0207, 0.9757], ["O", 0.76, 0.8335, 0.417], ["Y", 0.7353, 0.6786, 0.0927], ["O", 0.3743, 0.9278, 0.9268], ["O", 0.8533, 0.2233, 0.3212], ["Y", 0.582, 0.3678, 0.5749]]}, "run_times": ["r²SCAN and HSE06 on the channel's crystal in our DFT code (8 atoms): 26 s on 16 vCPUs (Intel Xeon).", "melt, quench and vibrations of the glass with PET-MAD, 6 runs (103 atoms): 1,286 to 2,387 s each on 4 vCPUs (AMD EPYC, Intel Xeon).", "r²SCAN relaxation of the glass in our DFT code, 6 runs (103 atoms): 112 to 342 s each on 16 vCPUs (AMD EPYC, Intel Xeon).", "levels of the glass in our DFT code, once with HSE06 and twice with dielectric-dependent PBE0, 6 runs (103 atoms): 266 to 451 s each on 16 vCPUs (AMD EPYC, Intel Xeon).", "melt and quench of the insulator on the channel with PET-MAD, 10 runs (220 atoms): 502 to 1,107 s each on 16 vCPUs (AMD EPYC, Intel Xeon).", "r²SCAN relaxation of the stack in our DFT code, 10 runs (220 atoms): 99 to 355 s each on 16 vCPUs (AMD EPYC, Intel Xeon)."]}